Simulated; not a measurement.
{"formula": "NaFe(SO4)2", "space_group": "C2/m", "property": "magnetocrystalline anisotropy and orbital moments", "method": {"name": "r²SCAN with spin–orbit coupling, in the projected form, by second variation", "program": "dft", "known_error": "On insulators with first-row d³ or high-spin d⁵ ions in our tests, it missed the measured anisotropy by up to 0.35 meV per magnetic atom. On eight of those in the DFT code, second variation missed by up to 0.13 meV, which was half of that crystal's measured value, and gave the wrong sign for one with a tiny anisotropy. r²SCAN has no unique form for spins that can tilt. On 60 random magnets with small cells, in the DFT code but with older PAW data and coarser k-meshes, the spin–orbit part in its multicollinear form, which we trust less, differed from the projected form's by a median of 21%, and had the other sign for 6. In the projected form, second variation came within 10% of self-consistent runs for 56 of the 58 of those that had both."}, "notes": ["These values belong to the calculated collinear order, which may well not be the real one, and another order would have others.", "In the calculated order, spins are opposed in half of the Fe–Fe pairs at 4.78 Å and in all at 5.20 Å. The real crystal's pattern can be another.", "The anisotropy is for 0 K, and includes the dipolar energy. We haven't tested the orbital moments against measurements.", "An element's sites are numbered as they come in the structure.", "The remaining notes are on the crystal's structure and ground state.", "In our tests on oxides, the gap in r²SCAN with a U missed measured ones by 0.5 eV on average, and was about as often too wide as too narrow.", "r²SCAN+U can choose the wrong magnetic order, or give one to a crystal that really has none."], "caution": "Some of these results are doubtful; see the notes after them.", "structure": {"cell": {"a": 8.019, "b": 5.2, "c": 7.09, "beta": 91.52}, "sites": [["Na", "2a", 0, 0, 0], ["Fe", "2c", 0, 0, 0.5], ["S", "4i", 0.3601, 0, 0.723], ["O", "4i", 0.2406, 0, 0.5599], ["O", "4i", 0.2824, 0, 0.9036], ["O", "8j", 0.0313, 0.2672, 0.2947]], "relaxed_in": "r²SCAN+U (U = 2.5 eV on Fe)", "starting_structure": "a calculated one from the Materials Project"}, "values": {"anisotropy_constant_MJ_per_m3": 0.059, "anisotropy_energy_meV_per_magnetic_atom": 0.054, "easy_axis": "[0.65 −0.20 1]", "hard_axis": "[0.28 1 −0.12]", "direction_is_clear_of_the_known_error": false, "orbital_moments_μB": {"spins along [0.65 −0.20 1]": {"Fe": 0.016}, "spins along [1 −0.88 −0.92]": {"Fe": 0.015}}}, "ground_state": {"method": "r²SCAN+U", "program": "dft", "energy_above_hull_meV_per_atom": 0, "magnetic_order": "antiferromagnetic"}, "notes_on_the_results": {"notes": ["Spin–orbit coupling is added to the collinear state by second variation. In r²SCAN the spin moments within atomic spheres are Fe ±3.95, O1 ±0.08, O3 ±0.07 μB. This calculation leaves out the U, so its moments and gap differ from the ground state's. Without spin–orbit coupling, and on a rough k-mesh, the gap is about 1.8 eV.", "The easiest direction comes out as [0.65 −0.20 1]. Spins along [1 −0.88 −0.92] cost 0.054 meV per magnetic atom more, and along [0.28 1 −0.12], the hardest, 0.133. The barrier between the first two is K = 0.059 MJ/m³. In our tests on insulators semilocal functionals have missed by as much as this K, so which direction is easiest is in some doubt. The order has less symmetry than the crystal, and this is for the domain whose spins are reversed by the shortest step along [110] and kept by that along [1 −1 0].", "In meV per magnetic atom, the energy along [1 −0.88 −0.92] less that along [0.65 −0.20 1] is made of +0.060 from spin–orbit coupling in second variation and −0.006 from the dipolar fields between the atoms (without a sample's shape). Half the change in each element's spin–orbit energy is Na +0.000, Fe +0.044, S +0.004, O +0.012. That splits what two elements cause together equally between them, and would add up to the first part if second order were exact.", "Orbital moments are means over a site's atoms, projected on orthogonalised (Löwdin) atomic orbitals, in second variation, and positive where parallel to the atom's spin.", "The dipolar part is summed over the spin density of the run without spin–orbit coupling. It leaves out each atom's field on itself, taking an atom to be all the points that lie nearest to it. With touching spheres as the atoms, it would be −0.007 meV per magnetic atom, in place of −0.006.", "In its projected form, r²SCAN sees the spin density only along the direction that is being tested, so a tilt of the spins away from that direction has no exchange field.", "The finest k-mesh has 288 points, with a smearing of 0.05 eV. The directions are compared by their free energies at that smearing. The PAW data and the cutoff, of 594 eV, are the defaults of the DFT code."]}, "run_times": {"this_property": ["r²SCAN single point (24 atoms, 36 k-points, spin-polarised): 34 s on 4 vCPUs (Intel Xeon).", "NumPy and SciPy, dipolar sum over the spin density: 15 s on 4 vCPUs (Intel Xeon).", "r²SCAN single point with force-theorem magnetic anisotropy, continued from the converged state, 2 runs (24 atoms, 36 k-points, spin-polarised): 1.7 min and 6.7 min (288-point k-mesh for the non-self-consistent bands) on 4 vCPUs (Intel Xeon).", "Together these used 37 vCPU-minutes."]}}